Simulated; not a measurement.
{"material": "amorphous Ta₅₅Ba₁₉Ge₁₅Si₁₁ oxide", "family": "optical oxide films and glasses", "design": {"base": "Ta", "second": "Ge", "second_percent": 15, "third": "Ba", "third_percent": 19, "fourth": "Si", "fourth_percent": 11}, "nominal_atomic_percent": {"Ba": 6.16, "Ge": 4.86, "O": 67.59, "Si": 3.57, "Ta": 17.83}, "method": "One cell of this glass, which learned potentials quenched from the melt and DFT then relaxed. One cell's values scatter about the glass's. Springs kept the hot anions from pairing. So fast a quench leaves more disorder than a real glass has, and the composition may really crystallise or unmix. VASP then calculated the cells in r²SCAN+rVV10 at one k-point, without spin. A learned potential proposes how the ions follow a strain or a field, and directions in which it slides are pinned. That can leave one cell's modulus a fifth too high. The moduli are Voigt's averages, an upper bound. Neighbours are counted within 1.32 times the cation's usual distance to its three nearest anions, and their means are over the cations. The mean bond length averages each kind of bond's median. The formation energy is from the elements' crystals and molecules, with no correction. The electrons' responses are plain r²SCAN's. The spectrum is of independent electrons on a finer mesh, with the empty bands raised by HSE06's shift. Tauc's line is fitted where α is 30,000 to 200,000 per cm, and no gap is given where it ends well below the cells' lowest transitions. The index is at 633 nm, from ε∞ in a finite field, with that spectrum's dispersion.", "check_against_measurements": {"summary": "Against measurements on dense films and bulk glasses of oxides and oxynitrides, this method's mean error, and its root-mean-square error in a change, were: density 1% low and 5% (45 cases); Young's modulus 18% low and 21% (29 cases); index 1% high and 3% (34 cases); dielectric constant κ 3% low and 37% (76 cases); Tauc gap 13% low and 23% (31 cases, and 1 with no value). Over amorphous materials of all sorts, they were 1% high and 2% for 50 bond lengths, and 1% high and 13% for 53 coordination numbers. No formation energy or thermal conductivity was compared.", "properties": {"density": {"bar": "met", "least_change_taken_as_resolved": "12%"}, "Young's modulus": {"bar": "missed, with an error in a change of 21% (23% among films), against a bar of 11% and 64% for predicting no change", "least_change_taken_as_resolved": "26%"}, "refractive index": {"bar": "missed, with an error in a change of 4.1% among films, against a bar of 3.5% and 19% for predicting no change", "least_change_taken_as_resolved": "7%"}, "dielectric constant κ": {"bar": "missed, with an error in a change of 37% (45% among films), against a bar of 15% and 90% for predicting no change", "least_change_taken_as_resolved": "57%"}, "Tauc gap": {"bar": "missed, with an error in a change of 23%, against a bar of 9% and 39% for predicting no change", "least_change_taken_as_resolved": "26%"}, "mean bond length": {"bar": "missed, with an error in a change of 2.7% among films, against a bar of 2% and 22% for predicting no change", "least_change_taken_as_resolved": "4%"}, "mean coordination number": {"bar": "missed, with an error in a change of 13% (15% among films), against a bar of 10% and 69% for predicting no change", "least_change_taken_as_resolved": "17%"}}}, "atoms_in_the_cell": {"Ba": 6, "Ge": 5, "O": 69, "Si": 4, "Ta": 18}, "density_g_per_cm3": 6.122, "youngs_modulus_gpa": 72.679, "mean_coordination": 5.818, "mean_bond_length_angstrom": 2.128, "formation_energy_ev_per_atom": -2.921, "bulk_modulus_gpa": 59.754, "shear_modulus_gpa": 28.012, "failures": [], "structure_from_the_learned_potential": {"cubic_cell_side_angstrom": 11.615, "positions_angstrom": {"Ba": [[11.045, 0.065, 5.545], [8.815, 4.636, 10.157], [1.879, 0.59, 8.876], [7.447, 0.399, 4.644], [9.074, 1.057, 0.839], [3.544, 7.817, 0.781]], "Ge": [[1.652, 10.462, 3.422], [4.79, 10.83, 7.208], [6.994, 10.64, 9.637], [5.061, 1.859, 2.702], [2.368, 9.289, 6.324]], "O": [[4.8, 0.507, 3.754], [2.209, 3.142, 11.572], [0.011, 10.042, 3.245], [7.075, 3.736, 8.019], [0.326, 10.321, 7.621], [2.951, 9.45, 2.97], [10.744, 4.41, 2.81], [11.416, 6.736, 8.579], [11.561, 1.52, 0.814], [1.835, 0.426, 2.773], [10.401, 6.207, 4.62], [4.979, 10.343, 5.517], [5.666, 3.927, 1.01], [9.701, 8.39, 7.043], [3.35, 7.973, 5.731], [6.995, 6.252, 10.843], [8.415, 3.783, 1.174], [6.079, 8.052, 1.053], [4.453, 0.865, 7.639], [9.664, 8.834, 4.426], [1.432, 5.617, 1.684], [10.626, 9.647, 0.735], [8.996, 10.893, 2.626], [6.033, 5.129, 5.735], [11.027, 7.446, 1.925], [4.339, 1.724, 10.163], [6.144, 10.213, 8.145], [1.61, 4.998, 9.469], [6.62, 9.808, 3.344], [6.818, 1.924, 2.422], [10.974, 4.239, 8.23], [9.591, 1.739, 3.534], [5.064, 3.425, 3.533], [0.104, 1.785, 7.404], [3.214, 10.087, 7.638], [6.273, 11.533, 10.952], [11.24, 4.542, 11.334], [3.529, 5.247, 11.466], [2.909, 2.854, 5.09], [4.301, 3.45, 7.379], [1.906, 2.988, 2.629], [6.776, 5.864, 2.583], [1.871, 10.565, 5.212], [1.088, 7.1, 11.279], [1.334, 4.893, 4.326], [4.152, 1.827, 1.199], [8.406, 8.162, 1.901], [8.816, 0.408, 6.805], [4.877, 8.067, 3.369], [11.143, 9.025, 9.86], [7.507, 7.445, 4.681], [7.44, 9.07, 10.265], [2.419, 0.367, 11.574], [9.619, 3.195, 6.211], [8.625, 11.338, 9.425], [4.699, 10.692, 1.591], [3.675, 5.415, 5.187], [9.484, 7.116, 11.184], [8.546, 5.786, 6.613], [3.925, 10.029, 10.605], [1.393, 5.438, 6.922], [1.252, 7.297, 4.062], [8.133, 3.966, 4.172], [6.274, 2.618, 5.788], [6.929, 1.28, 8.556], [0.23, 2.632, 4.69], [5.41, 3.86, 9.914], [1.129, 8.075, 6.763], [9.438, 2.202, 8.682]], "Si": [[10.541, 2.812, 7.581], [1.645, 3.283, 4.184], [8.499, 0.901, 8.272], [0.568, 5.351, 8.305]], "Ta": [[7.517, 4.177, 6.267], [9.911, 9.348, 2.598], [10.063, 3.331, 4.179], [4.3, 3.555, 11.416], [1.347, 4.99, 11.397], [5.415, 2.476, 8.554], [11.282, 8.632, 8.015], [7.088, 3.991, 2.352], [4.359, 11.492, 11.52], [1.668, 1.623, 1.238], [7.597, 7.749, 11.564], [4.625, 3.734, 5.483], [6.671, 7.738, 2.974], [0.192, 6.066, 3.003], [9.181, 7.265, 5.52], [4.794, 10.114, 3.515], [11.071, 8.029, 11.492], [2.177, 6.43, 5.503]]}}, "structure_relaxed_by_dft": {"cubic_cell_side_angstrom": 11.536, "positions_angstrom": {"Ba": [[11.009, 0.225, 5.259], [8.743, 4.498, 10.171], [1.974, 0.741, 8.792], [7.339, 0.445, 4.696], [8.952, 0.973, 0.936], [3.541, 7.862, 0.574]], "Ge": [[1.689, 10.423, 3.328], [4.761, 10.727, 7.168], [6.935, 10.527, 9.59], [4.918, 1.858, 2.762], [2.092, 9.384, 6.387]], "O": [[4.615, 0.512, 3.813], [2.208, 3.171, 11.403], [0.072, 9.937, 3.085], [7.151, 3.697, 8.058], [0.513, 10.056, 7.197], [2.942, 9.394, 2.783], [10.804, 4.353, 2.607], [11.122, 6.629, 8.561], [11.436, 1.584, 0.707], [1.728, 0.492, 2.712], [10.186, 5.777, 4.517], [5.056, 10.27, 5.493], [5.535, 3.979, 1.115], [9.649, 8.284, 6.929], [3.043, 8.158, 5.503], [6.936, 6.106, 10.908], [8.323, 3.694, 1.251], [6.007, 7.965, 1.124], [4.466, 0.862, 7.587], [9.855, 8.456, 4.294], [1.559, 5.718, 1.577], [10.392, 9.613, 0.651], [8.991, 10.79, 2.878], [6.041, 5.08, 5.682], [10.994, 7.398, 1.77], [4.336, 1.692, 10.085], [6.082, 10.062, 8.117], [1.594, 5.044, 9.262], [6.556, 9.75, 3.294], [6.681, 1.869, 2.444], [10.824, 4.106, 8.281], [9.565, 1.849, 3.473], [5.048, 3.395, 3.672], [0.129, 1.736, 7.283], [3.171, 10.077, 7.607], [6.33, 11.498, 10.922], [11.221, 4.609, 11.228], [3.569, 5.249, 11.19], [2.875, 2.889, 5.097], [4.195, 3.506, 7.507], [1.953, 3.008, 2.569], [6.769, 5.817, 2.676], [1.926, 10.633, 5.079], [1.107, 7.144, 11.066], [1.535, 4.995, 4.142], [4.097, 1.86, 1.19], [8.353, 8.076, 1.907], [8.876, 0.278, 6.728], [4.818, 7.99, 3.476], [11.103, 9.103, 9.71], [7.475, 7.433, 4.741], [7.264, 8.93, 10.239], [2.402, 0.373, 11.481], [9.529, 3.133, 6.178], [8.62, 11.08, 9.339], [4.723, 10.711, 1.602], [3.597, 5.482, 5.58], [9.416, 7.077, 11.017], [8.532, 5.704, 6.682], [3.99, 10.023, 10.508], [0.981, 5.332, 6.686], [0.929, 7.298, 4.152], [8.008, 3.861, 4.225], [6.115, 2.564, 6.102], [6.953, 1.137, 8.463], [0.241, 2.822, 4.668], [5.606, 3.701, 9.931], [1.297, 7.796, 7.062], [9.422, 2.037, 8.648]], "Si": [[10.45, 2.714, 7.528], [1.686, 3.356, 4.11], [8.521, 0.732, 8.205], [0.42, 5.276, 8.192]], "Ta": [[7.522, 4.133, 6.271], [9.887, 9.248, 2.559], [10.022, 3.48, 4.095], [4.321, 3.54, 11.303], [1.411, 5.047, 11.208], [5.504, 2.441, 8.415], [11.194, 8.465, 7.957], [6.97, 3.933, 2.412], [4.392, 11.497, 11.442], [1.626, 1.663, 1.157], [7.532, 7.644, 0.008], [4.523, 3.793, 5.622], [6.59, 7.689, 3.017], [0.243, 6.021, 2.877], [9.153, 7.085, 5.451], [4.724, 10.037, 3.528], [10.977, 8.01, 11.338], [2.028, 6.498, 5.541]]}}, "run_times": ["melt and quench on the learned potential PET-MAD-S 1.6 (with VASP's single points, to correct its pressure), 6 runs (99 to 102 atoms): 7,231 to 9,898 s each on 4 vCPUs (AMD EPYC).", "r²SCAN+rVV10 relaxation in VASP, 6 runs (99 to 102 atoms): 1,099 to 3,183 s each on 16 vCPUs (AMD EPYC).", "r²SCAN response to a field in VASP, 4 runs (99 to 102 atoms): 1,517 to 4,054 s each on 16 vCPUs (AMD EPYC, Intel Xeon).", "r²SCAN+rVV10 force constants in VASP, 4 runs (99 to 102 atoms): 1,159 to 2,604 s each on 16 vCPUs (AMD EPYC, Intel Xeon).", "r²SCAN+rVV10 elastic constants in VASP, 6 runs (99 to 102 atoms): 1,693 to 3,395 s each on 16 vCPUs (AMD EPYC).", "HSE06 levels in VASP, 4 runs (99 to 102 atoms): 218 to 445 s each on 16 vCPUs (AMD EPYC).", "r²SCAN optical spectrum in VASP, 4 runs (99 to 102 atoms): 822 to 1,632 s each on 16 vCPUs (AMD EPYC).", "r²SCAN response to a field in VASP (again, by damped steps, as the Born charges had missed their sum rule) (101 atoms): 2,562 s on 16 vCPUs (AMD EPYC)."]}